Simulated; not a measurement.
{"material": "amorphous Si₅₆Al₃₀P₁₄ oxide", "nominal_atomic_percent": {"Al": 10.27, "O": 65.75, "P": 4.79, "Si": 19.18}, "how_its_cells_were_made": "The learned potential PET-MAD-S 1.6 cooled 6 melts of about 100 atoms (starting temperature 3900 to 4400 K) at 86 to 97 K/ps, with its pressure corrected to DFT's, to 45% of their starting temperature, and then to 300 K in a few ps. VASP, in r²SCAN+rVV10 without spin, then relaxed each glass's atoms and volume at 0 K. Springs kept the hot anions from pairing. So fast a quench leaves more disorder than a real glass has, and the composition may really crystallise or unmix.", "cell": "Number 1 of 6. One cell's values scatter about the glass's.", "atoms_in_the_cell": {"Al": 11, "O": 67, "P": 5, "Si": 19}, "structure": {"method": "A learned potential's quench, last relaxed in r²SCAN+rVV10 by our DFT code.", "cubic_cell_side_angstrom": 11.194, "positions_angstrom": {"Al": [[8.21, 2.1, 1.38], [0.94, 7.82, 4.65], [7.43, 8.86, 10.12], [5.93, 3.6, 10.67], [0.21, 7.37, 9.08], [1.46, 1.02, 2.58], [9.94, 10.13, 5.24], [9.65, 7.28, 3.86], [0.99, 5.4, 3.12], [0.11, 3.07, 6.29], [3.08, 10.01, 1.06]], "O": [[2.45, 5.47, 4.04], [3.21, 5.85, 6.63], [6.31, 7.8, 6.49], [0.29, 10.89, 5.11], [8.19, 5.93, 7.02], [8.8, 0.91, 0.29], [6.28, 7.3, 1.94], [4.1, 3.89, 5.22], [6.83, 0.24, 4.77], [7.81, 1.34, 9.1], [6.82, 9.73, 2.96], [10.27, 2.89, 4.83], [5.0, 5.03, 10.8], [8.94, 10.67, 3.87], [2.8, 3.96, 0.49], [3.19, 1.88, 10.08], [2.14, 8.71, 0.44], [2.5, 10.88, 6.21], [2.33, 10.79, 2.33], [6.54, 9.47, 0.34], [9.44, 5.54, 0.64], [7.98, 5.46, 9.63], [8.47, 8.01, 8.46], [1.59, 1.79, 1.03], [9.2, 10.08, 6.81], [1.44, 4.09, 6.0], [2.54, 6.34, 10.72], [4.21, 9.77, 4.55], [6.56, 1.66, 6.93], [6.22, 5.35, 5.59], [1.88, 7.91, 6.14], [3.91, 6.14, 1.64], [8.62, 7.89, 10.97], [7.53, 3.6, 0.37], [9.69, 3.46, 10.27], [9.74, 7.64, 2.16], [0.3, 3.83, 2.84], [10.93, 1.39, 2.89], [4.99, 10.09, 6.98], [3.9, 7.92, 7.7], [1.14, 6.37, 1.73], [1.0, 3.07, 9.88], [4.42, 9.13, 2.05], [5.23, 0.79, 9.15], [7.35, 0.95, 2.46], [10.3, 6.14, 8.64], [10.4, 1.14, 9.37], [11.16, 6.35, 4.19], [6.08, 3.27, 8.99], [6.33, 2.84, 4.58], [9.13, 3.03, 2.55], [10.48, 3.3, 7.78], [2.15, 8.35, 3.53], [5.63, 4.91, 3.14], [10.94, 8.94, 8.51], [1.96, 1.36, 4.32], [0.93, 1.54, 6.62], [6.07, 8.75, 9.0], [8.74, 10.2, 9.5], [10.51, 8.57, 4.75], [1.75, 6.94, 8.39], [4.53, 1.03, 5.47], [8.11, 7.01, 4.62], [4.59, 7.3, 3.87], [4.06, 10.99, 11.14], [5.33, 2.02, 0.15], [0.02, 7.37, 10.92]], "P": [[2.66, 7.16, 7.21], [1.42, 0.61, 5.54], [7.53, 11.02, 3.46], [4.46, 1.09, 10.47], [10.46, 2.78, 3.3]], "Si": [[8.74, 6.34, 8.45], [6.09, 8.9, 1.73], [2.06, 2.69, 11.03], [9.43, 9.34, 8.2], [6.42, 1.81, 8.51], [7.22, 6.58, 5.89], [6.05, 1.52, 5.44], [5.56, 4.27, 4.64], [1.56, 7.24, 0.49], [5.13, 6.36, 2.65], [9.71, 7.16, 0.65], [4.07, 10.72, 5.82], [3.71, 8.63, 3.56], [2.74, 4.77, 5.44], [8.98, 0.63, 9.93], [5.41, 8.62, 7.57], [8.69, 4.57, 10.8], [3.59, 5.35, 0.26], [10.73, 2.75, 9.25]]}}, "density": {"method": "The volume that VASP's r²SCAN+rVV10 gave after the learned potential's quench.", "known_error": "It was 4% from the measured density (root mean square) in 45 oxide glasses and dense films.", "g_per_cm3": 2.44}, "thermal_conductivity": {"method": "Calculated by the harmonic theory of Allen and Feldman, in r²SCAN+rVV10 without spin, by our plane-wave PAW DFT code. That relaxed the cell's atoms again at its volume, to 0.003 eV/Å, and found its force constants by perturbation theory, at 500 eV and Γ. They were interpolated to 4×4×4 wavevectors, with the long-ranged forces of the Born charges. A mode's diffusivity sums its couplings to the others by the heat flux, and we gave that sum's delta function a Gaussian's standard deviation of 1.5 meV, which is four spacings of the lower half of the modes. The modes have Bose–Einstein statistics, and the structure is frozen at every temperature. Anharmonicity, the long free paths of sound waves, any electrons' heat and a film's interfaces are left out.", "known_error": "It usually reads low, and it failed its check on films. For about 55 bulk oxide glasses at room temperature, it gave a median 0.8 of the measured value, and 0.65 to 1.1 for eight in ten. About a quarter of those were measured as diffusivities, which we multiplied by our own heat capacities. For 19 oxide and nitride films the median was 0.8 too, but that range was 0.5 to 1.6, and it predicted the changes between one laboratory's films no better than assuming none. In–Zn and In–Ga–Zn oxides read 0.45 to 0.75, and no oxide of Hf or Zr could be checked. Other temperatures are nearly unchecked, and the cold values can be much lower still, as Si₃N₄'s was at 100 K.", "at_300_k_w_per_m_k": 0.966, "along_x_y_and_z_at_300_k_w_per_m_k": [1.01, 0.918, 0.968], "by_temperature_w_per_m_k": {"100 K": 0.48, "150 K": 0.667, "200 K": 0.798, "250 K": 0.894, "300 K": 0.966, "400 K": 1.07, "500 K": 1.13, "600 K": 1.17}}, "dielectric_response": {"method": "Perturbation theory in r²SCAN+rVV10 by our DFT code, on a shifted 2×2×2 mesh, with the ions' part from the harmonic modes at Γ. One soft mode can dominate that part in a cell.", "known_error": "These weren't themselves checked against measurements. In 356 oxide cells both constants were a median 2% above those of a method in VASP, whose static constant erred by about 25% against measured oxides. That one was 1.6 to 1.8 times too high for five of nine films with much La or Zr, and only 0.4 to 0.6 of the four highest measured constants, those of Nb₂O₅, SrTa₂O₆, LaLuO₃ and a bismuth borate.", "electronic_dielectric_constant": 2.28, "static_dielectric_constant": 4.66, "mean_born_charges_e": {"Al": 2.75, "O": -1.63, "P": 3.54, "Si": 3.22}}, "run_times": ["r²SCAN+rVV10 relaxation, perturbation theory with a field and Allen–Feldman sums in our DFT code (102 atoms): 585 s on 16 vCPUs (Intel Xeon)."]}